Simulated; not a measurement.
{"material": "amorphous SiO₂/largely crystalline HfO₂ with an oxide layer of 75% Lu and 25% Pm", "family": "dipole layers between amorphous silica and largely crystalline hafnia", "design": {"dopant": "Pm", "codopant": "Lu", "share": 75}, "added_cations_1e14_per_cm2": {"Lu": 5.44, "Pm": 1.81}, "method": "Learned potentials made this structure. NEP89 quenched the two films, and PET-MAD relaxed them, and then, with every mass set to 25 u, melted the middle of the stack at 5000 K, held it at 3200 K for 4.5 ps, cooled it to 1400 K in 9 ps and then to 100 K, and relaxed it. r²SCAN in our DFT code at 500 eV (PAW, Γ point, dipole correction) then relaxed it for up to 12 steps, towards 0.12 eV/Å. Atoms tagged 0 stayed where the potentials put them, and those tagged 2 moved as one body. The undoped stacks' and crystalline oxides' values were calculated beforehand in our DFT code, with the same PAW files. A threshold shift is the vacuum step of a blank, which is the same stack with a layer of HfO₂, less this stack's. The learned potential is poor for open 4f shells, so it melted La in place of Pm, and only the DFT relaxation tells the two apart. There Pm is trivalent, with its 4f electrons held in the core, so their levels are left out of the gap.", "check_against_measurements": "This method missed its check: for six elements, differences between mean shifts were 0.32 V off, where 0.25 was allowed and predicting no change gives 0.44. That supports a large change's direction, and not its size. The other quantities are unchecked. No measured shift was compared for Lu. No measured shift was compared for Pm.", "limits": "There is no silicon channel, gate metal or fixed charge, and the layer was put at the interface by hand. The potentials have no explicit long-range electrostatics. PET-MAD's energies favour large dipoles more than r²SCAN's do, so it probably exaggerates differences between layers. The slab's free faces can set its gap. The melt's height is fixed by an assumed volume for each oxide, which the added thickness mostly repeats.", "note": "This is one small glass. Its step scatters from glass to glass by 0.6 to 1.2 V, depending on the layer, so only the mean of many is a prediction. A state's shares are as our DFT code divides it among the atoms, and another division would give other shares.", "caution": "Some of these results are doubtful; see the notes after them.", "zero_of_the_shifts": "The blank only adds HfO₂ to HfO₂, which should shift nothing, yet its vacuum step lies 0.26 ± 0.05 V from that of the stack with no layer, for an unknown cause. So the zero of these shifts is unsure by about that much, and those from the blank were mostly more negative than the measured ones.", "threshold_shift_of_all_cells_V": {"mean": -0.288, "standard_error": 0.068, "cells": 128, "mean_from_the_stack_with_no_layer": -0.024}, "r2SCAN": {"vacuum_step_hafnia_less_silica_eV": -1.373, "slab_gap_eV": 4.033, "highest_filled_state_shares": {"O": 0.92, "Si": 0.02, "Hf": 0.03, "Lu": 0.03, "Pm": 0.0}, "lowest_empty_state_shares": {"O": 0.4, "Si": 0.0, "Hf": 0.6, "Lu": 0.0, "Pm": 0.0}, "threshold_shift_V": -0.468, "largest_force_left_eV_per_angstrom": 0.111, "dopants": {"Lu": {"effective_coordination_number": 5.78, "oxygen_bond_angstrom": 2.224, "share_of_its_oxygens_on_Si": 0.48, "share_of_its_oxygens_on_Hf": 0.66}, "Pm": {"effective_coordination_number": 5.89, "oxygen_bond_angstrom": 2.375, "share_of_its_oxygens_on_Si": 0.09, "share_of_its_oxygens_on_Hf": 0.82}}, "Si_O_Si_bridges": 42, "oxygens_on_one_Si": 12, "O_O_bonds": 0}, "structure_from_the_learned_potentials": {"cell_angstrom": [10.5, 10.5, 29.0], "elements": "O Si O Si O O Si Si O Si O Si O O O O Si O O O O Si Si O O O Si O O O O O Si O O O O Si O O O O Si O O Si Si Si O O O Si O O Si O O O O O O Si Si O O O O O Si Si Si Si O Hf O O Hf O O O Hf Hf O O O Hf O Hf O Hf O O Hf O O O O Hf O O O O O Hf Hf O O Hf Hf O O Hf Hf O Hf O O Hf O O O O O O O O Hf O Hf O Hf O O O O O O Hf O O O Hf Hf Hf Lu O O O O Lu O Lu Pm Pm Lu Lu O O O O O Lu O O", "tags": "00111000011111000101011110011001010101110110101111110011011000000000001111222222211212111121222212111111212122222222212111122221112212121111211111111111111111111111", "positions_angstrom": [[10.264, 2.8, 5.526], [2.263, 7.018, 7.071], [5.794, 4.545, 12.878], [7.25, 0.656, 12.267], [4.532, 7.696, 14.517], [3.798, 2.827, 8.316], [10.419, 5.594, 7.566], [8.931, 3.667, 6.035], [3.517, 6.931, 6.068], [3.452, 8.909, 14.877], [4.3, 0.844, 10.129], [4.071, 2.461, 9.925], [7.973, 3.698, 11.85], [3.802, 6.662, 11.028], [2.628, 7.058, 8.651], [5.298, 7.05, 7.891], [6.586, 6.3, 8.484], [7.269, 10.102, 13.461], [7.691, 7.498, 8.549], [8.778, 6.571, 10.755], [1.378, 5.684, 6.887], [1.383, 0.076, 12.986], [5.38, 7.203, 10.882], [9.11, 2.39, 9.941], [0.843, 0.017, 11.398], [4.754, 1.205, 6.374], [3.985, 2.627, 6.711], [5.176, 8.708, 10.335], [2.24, 1.467, 12.93], [5.816, 10.239, 8.345], [1.142, 0.468, 6.156], [10.22, 5.456, 13.325], [9.658, 3.0, 8.596], [0.082, 0.318, 13.903], [2.437, 2.69, 6.163], [2.359, 4.006, 13.296], [10.167, 6.987, 8.343], [6.278, 3.333, 11.98], [5.44, 3.154, 10.575], [6.253, 1.881, 12.749], [7.506, 3.908, 5.249], [2.01, 8.595, 10.534], [5.494, 10.24, 9.92], [3.308, 9.922, 7.466], [8.742, 1.274, 12.193], [5.055, 7.336, 6.304], [0.742, 9.518, 10.115], [9.083, 7.481, 9.477], [6.114, 6.024, 10.003], [6.783, 0.169, 10.804], [9.734, 8.884, 10.009], [0.698, 6.605, 12.678], [1.452, 8.335, 6.563], [1.031, 9.946, 8.563], [2.377, 7.072, 10.263], [2.8, 2.967, 10.826], [5.306, 8.948, 6.081], [1.278, 6.224, 11.12], [6.038, 7.079, 12.324], [5.923, 6.235, 5.439], [10.247, 4.506, 8.748], [1.723, 9.815, 7.141], [6.281, 4.722, 6.01], [6.855, 5.044, 7.499], [4.933, 3.802, 6.082], [8.547, 2.899, 7.418], [9.44, 5.187, 6.345], [0.447, 2.175, 8.011], [0.943, 2.064, 6.442], [4.836, 10.209, 7.039], [1.907, 2.878, 12.219], [9.259, 2.634, 11.52], [7.469, 2.294, 19.537], [1.71, 4.925, 15.078], [0.424, 6.293, 23.688], [0.418, 8.735, 23.749], [9.173, 2.347, 23.327], [2.169, 6.342, 21.729], [3.919, 6.292, 23.686], [2.17, 1.095, 21.745], [2.169, 7.588, 23.318], [0.567, 4.034, 18.015], [10.377, 4.142, 15.911], [9.17, 9.067, 21.936], [3.828, 5.086, 20.051], [5.672, 2.347, 23.327], [0.37, 5.121, 20.012], [5.831, 1.088, 19.594], [0.534, 7.658, 19.12], [2.16, 6.607, 19.709], [5.667, 6.346, 21.728], [4.976, 2.548, 18.456], [0.423, 4.929, 22.211], [2.17, 3.813, 21.93], [7.421, 8.735, 23.751], [0.421, 3.491, 23.746], [7.425, 10.314, 20.105], [9.17, 7.591, 23.32], [9.228, 5.04, 17.94], [9.055, 7.481, 17.388], [5.741, 7.822, 17.407], [7.455, 5.196, 19.99], [3.954, 0.126, 19.95], [0.818, 8.308, 17.132], [3.92, 10.181, 22.227], [0.38, 0.154, 20.182], [9.173, 6.343, 21.732], [9.189, 5.999, 15.924], [7.422, 10.183, 22.23], [5.672, 3.817, 21.932], [7.422, 1.049, 23.704], [2.171, 2.344, 23.327], [0.42, 10.181, 22.228], [9.174, 3.813, 21.928], [7.424, 4.929, 22.209], [0.424, 1.048, 23.704], [3.919, 8.733, 23.748], [9.084, 1.052, 19.636], [3.922, 1.047, 23.703], [7.733, 9.483, 15.927], [3.831, 5.312, 15.321], [7.537, 7.716, 19.482], [3.722, 7.772, 19.3], [5.672, 9.071, 21.94], [7.424, 3.492, 23.742], [5.671, 1.099, 21.745], [5.67, 7.589, 23.318], [9.107, 10.346, 18.069], [7.602, 9.028, 17.905], [1.985, 10.138, 17.998], [3.92, 4.929, 22.21], [2.17, 9.068, 21.936], [2.125, 5.528, 18.072], [9.172, 1.094, 21.746], [7.138, 5.371, 15.952], [7.419, 6.294, 23.682], [2.22, 3.585, 16.645], [2.093, 0.89, 19.549], [0.669, 6.584, 15.984], [2.092, 2.825, 19.101], [3.92, 3.49, 23.743], [9.099, 6.403, 19.478], [3.595, 4.003, 18.23], [5.417, 6.362, 16.078], [8.011, 5.949, 12.559], [5.971, 10.442, 17.9], [0.277, 3.01, 11.898], [7.625, 1.947, 16.085], [2.712, 8.318, 16.248], [4.041, 9.327, 17.79], [4.362, 10.092, 15.562], [4.09, 5.923, 13.204], [7.201, 3.658, 17.702], [9.822, 1.151, 16.112], [9.167, 9.018, 14.118], [6.364, 0.371, 15.373], [10.029, 2.325, 18.299], [10.396, 9.388, 15.894], [10.484, 8.039, 12.765], [5.21, 5.222, 17.77], [8.379, 7.041, 14.402], [5.654, 6.57, 19.533], [2.056, 6.534, 13.624], [2.466, 9.491, 13.687]]}, "structure_after_r2SCAN": {"cell_angstrom": [10.5, 10.5, 29.0], "elements": "O Si O Si O O Si Si O Si O Si O O O O Si O O O O Si Si O O O Si O O O O O Si O O O O Si O O O O Si O O Si Si Si O O O Si O O Si O O O O O O Si Si O O O O O Si Si Si Si O Hf O O Hf O O O Hf Hf O O O Hf O Hf O Hf O O Hf O O O O Hf O O O O O Hf Hf O O Hf Hf O O Hf Hf O Hf O O Hf O O O O O O O O Hf O Hf O Hf O O O O O O Hf O O O Hf Hf Hf Lu O O O O Lu O Lu Pm Pm Lu Lu O O O O O Lu O O", "tags": "00111000011111000101011110011001010101110110101111110011011000000000001111222222211212111121222212111111212122222222212111122221112212121111211111111111111111111111", "positions_angstrom": [[10.264, 2.8, 5.526], [2.263, 7.018, 7.071], [5.722, 4.572, 12.769], [7.111, 0.673, 12.216], [4.323, 7.581, 14.318], [3.798, 2.827, 8.316], [10.419, 5.594, 7.566], [8.931, 3.667, 6.035], [3.517, 6.931, 6.068], [3.226, 8.774, 14.673], [4.206, 0.816, 10.101], [3.992, 2.427, 9.896], [7.86, 3.671, 11.748], [3.713, 6.638, 10.973], [2.628, 7.058, 8.651], [5.298, 7.05, 7.891], [6.586, 6.3, 8.484], [7.066, 10.083, 13.359], [7.691, 7.498, 8.549], [8.765, 6.504, 10.69], [1.378, 5.684, 6.887], [1.231, 0.084, 12.913], [5.277, 7.218, 10.835], [9.068, 2.353, 9.904], [0.733, 0.056, 11.32], [4.754, 1.205, 6.374], [3.985, 2.627, 6.711], [5.046, 8.712, 10.286], [2.117, 1.463, 12.892], [5.816, 10.239, 8.345], [1.142, 0.468, 6.156], [10.127, 5.392, 13.307], [9.658, 3.0, 8.596], [-0.081, 0.319, 13.806], [2.437, 2.69, 6.163], [2.289, 4.03, 13.111], [10.167, 6.987, 8.343], [6.179, 3.324, 11.908], [5.342, 3.15, 10.518], [6.113, 1.893, 12.69], [7.506, 3.908, 5.249], [1.898, 8.561, 10.546], [5.411, 10.234, 9.894], [3.308, 9.922, 7.466], [8.609, 1.275, 12.172], [5.055, 7.336, 6.304], [0.668, 9.513, 10.087], [9.069, 7.468, 9.46], [6.066, 6.031, 9.993], [6.701, 0.178, 10.748], [9.66, 8.898, 9.958], [0.541, 6.564, 12.588], [1.452, 8.335, 6.563], [1.031, 9.946, 8.563], [2.279, 7.05, 10.238], [2.68, 2.908, 10.733], [5.306, 8.948, 6.081], [1.174, 6.171, 11.047], [5.949, 7.123, 12.26], [5.923, 6.235, 5.439], [10.247, 4.506, 8.748], [1.723, 9.815, 7.141], [6.281, 4.722, 6.01], [6.855, 5.044, 7.499], [4.933, 3.802, 6.082], [8.547, 2.899, 7.418], [9.44, 5.187, 6.345], [0.447, 2.175, 8.011], [0.943, 2.064, 6.442], [4.836, 10.209, 7.039], [1.803, 2.847, 12.124], [9.16, 2.61, 11.481], [7.263, 2.102, 19.176], [1.482, 4.864, 14.916], [0.151, 6.063, 23.323], [0.145, 8.504, 23.384], [8.9, 2.116, 22.962], [1.896, 6.112, 21.364], [3.646, 6.062, 23.321], [1.897, 0.864, 21.38], [1.896, 7.358, 22.953], [0.356, 3.812, 17.72], [10.2, 3.979, 15.652], [8.897, 8.837, 21.571], [3.564, 4.881, 19.683], [5.399, 2.116, 22.962], [0.133, 4.882, 19.661], [5.598, 0.96, 19.234], [0.281, 7.432, 18.841], [1.922, 6.368, 19.354], [5.394, 6.116, 21.363], [4.814, 2.401, 18.036], [0.15, 4.699, 21.846], [1.897, 3.582, 21.565], [7.148, 8.505, 23.386], [0.148, 3.261, 23.381], [7.158, 10.114, 19.73], [8.897, 7.36, 22.954], [8.98, 4.788, 17.634], [8.76, 7.272, 17.158], [5.512, 7.66, 17.188], [7.182, 4.961, 19.624], [3.686, -0.018, 19.558], [0.564, 8.219, 16.899], [3.647, 9.951, 21.862], [0.126, -0.074, 19.849], [8.9, 6.112, 21.367], [8.986, 5.817, 15.661], [7.149, 9.952, 21.864], [5.399, 3.587, 21.567], [7.149, 0.819, 23.339], [1.898, 2.114, 22.962], [0.147, 9.951, 21.863], [8.901, 3.582, 21.563], [7.151, 4.699, 21.844], [0.151, 0.817, 23.339], [3.646, 8.503, 23.382], [8.852, 0.851, 19.296], [3.649, 0.817, 23.338], [7.475, 9.323, 15.724], [3.65, 5.186, 15.182], [7.298, 7.506, 19.251], [3.446, 7.577, 19.001], [5.399, 8.841, 21.575], [7.151, 3.261, 23.377], [5.398, 0.868, 21.38], [5.397, 7.359, 22.953], [8.912, 10.119, 17.776], [7.355, 8.842, 17.687], [1.7, 9.975, 17.684], [3.647, 4.698, 21.846], [1.896, 8.837, 21.571], [1.887, 5.321, 17.683], [8.898, 0.863, 21.381], [6.954, 5.184, 15.672], [7.146, 6.064, 23.317], [2.009, 3.341, 16.312], [1.809, 0.742, 19.208], [0.425, 6.469, 15.815], [1.957, 2.669, 18.779], [3.647, 3.26, 23.378], [8.842, 6.193, 19.136], [3.391, 3.822, 17.798], [5.271, 6.233, 15.814], [7.779, 5.913, 12.409], [5.724, 10.289, 17.579], [0.171, 2.994, 11.861], [7.441, 1.83, 15.953], [2.458, 8.162, 16.008], [3.783, 9.17, 17.547], [4.104, 9.959, 15.385], [3.867, 5.782, 13.059], [6.931, 3.566, 17.461], [9.551, 0.995, 15.914], [8.913, 8.93, 13.938], [6.115, 0.27, 15.294], [9.968, 2.033, 18.014], [10.129, 9.252, 15.648], [10.299, 7.977, 12.634], [5.043, 5.058, 17.477], [8.166, 6.959, 14.222], [5.399, 6.386, 19.207], [1.894, 6.526, 13.528], [2.275, 9.426, 13.503]]}, "notes_on_the_results": {"known_limit": "Where our DFT code holds a lanthanide's 4f shell in the core, it uses pslibrary's PAW files with an added f projector. That projector was set by agreement with VASP, so a repeat in VASP isn't wholly independent. "}, "run_times": ["melt and quench of 2 cells with the learned potential PET-MAD, 64 runs (164 atoms): 2,552 to 5,030 s each on 4 vCPUs (AMD EPYC, Intel Xeon).", "r²SCAN relaxation in our DFT code, 128 runs (164 atoms): 147 to 1,136 s each on 16 vCPUs (AMD EPYC, Intel Xeon).", "HSE06 single point in our DFT code, 4 runs (164 atoms): 464 to 1,301 s each on 16 vCPUs (AMD EPYC, Intel Xeon)."]}